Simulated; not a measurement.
{"formula": "Na3SbSe4", "space_group": "I-43m", "property": "Mössbauer parameters", "of": {"nucleus": "121Sb"}, "method": {"name": "r²SCAN+rVV10", "program": "dft", "known_error": "In our tests its isomer shifts missed 16 measured ones by 0.5 mm/s on average, and its quadrupole couplings missed 83 measured ones of various elements, three of them Sb's, by 10% in the median."}, "notes": ["The parameters are for atoms at rest. Velocities are for the γ ray of 37.13 keV.", "The isomer shift is against InSb, from the density at the nucleus by a straight line that is fitted to the measured shifts of 16 sites. In our tests that line put InSb itself at +0.47 mm/s, and not at zero. How well it ranks similar crystals hasn't been tested.", "The values leave out spin–orbit coupling.", "The remaining notes are on the crystal's structure and ground state.", "The gap in r²SCAN+rVV10 is typically 20 to 30% too narrow, by our tests."], "structure": {"cell": {"a": 7.425}, "sites": [["Na", "6b", 0, 0.5, 0.5], ["Sb", "2a", 0, 0, 0], ["Se", "8c", 0.1936, 0.1936, 0.1936]], "relaxed_in": "r²SCAN+rVV10", "starting_structure": "a measured one from the Crystallography Open Database"}, "values": {"sites": {"Sb": {"isomer_shift_mm_per_s": 1.49, "quadrupole_coupling_mm_per_s": 0}}}, "ground_state": {"method": "r²SCAN+rVV10", "program": "dft", "energy_above_hull_meV_per_atom": 0, "magnetic_order": "none"}, "notes_on_the_results": {"notes": ["By Löwdin's projections, Sb's valence shell holds 1.43 s and 2.66 p electrons. These counts move charge from anions to cations, so they compare only between sites with like neighbours, and to about 0.03 electron. In a few test crystals an s electron was worth about −19 mm/s of shift, and a p electron +1."]}, "run_times": {"this_property": ["r²SCAN+rVV10 single point with electric field gradients (8 atoms, 6×6×6 k-mesh): 10 s on 4 vCPUs (AMD EPYC).", "r²SCAN+rVV10 single point (8 atoms, 6×6×6 k-mesh): 11 s on 4 vCPUs (AMD EPYC).", "Together these used 84 vCPU-seconds."]}}